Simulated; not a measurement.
{"formula": "LuTi2Ga4", "space_group": "I4/mmm", "property": "Bader charges", "method": {"name": "r²SCAN, with Bader's analysis of the density", "program": "our DFT code", "known_error": "In our tests on over 100 crystals, our DFT code's and VASP's mean charges of an element differed by 0.01 e in the median, and by about 0.3 e at most, in perchlorates, where our DFT code's match a calculation with all the electrons."}, "notes": ["A Bader charge is not an oxidation state: in a salt it's usually smaller, and in an alloy it also counts how the atoms share the space.", "Our own script averages the atoms' charges, and gives any maximum of the density on a bond between two like atoms of a non-metal or metalloid to those atoms.", "Electrons between the atoms, as in an electride, count as an atom's unless the density has a maximum there.", "The remaining notes are on the crystal's structure and ground state.", "r²SCAN can give a metal moments that are too large, or that the real one lacks, and can choose the wrong order."], "values": {"mean_charges_e": {"Lu": 1.54, "Ti": 1.05, "Ga": -0.91}, "mean_basin_volumes_Å3": {"Lu": 15.5, "Ti": 12.1, "Ga": 20.3}}, "structure": {"cell": {"a": 6.615, "c": 5.518}, "sites": [["Lu", "2a", 0, 0, 0], ["Ti", "4d", 0, 0.5, 0.25], ["Ga", "8h", 0.3042, 0.3042, 0]], "relaxed_in": "r²SCAN", "starting_structure": "a calculated one from the Materials Project"}, "ground_state": {"method": "r²SCAN", "program": "our DFT code", "energy_above_hull_meV_per_atom": 0, "magnetic_order": "antiferromagnetic"}, "run_times": {"this_property": ["Our DFT code, r²SCAN single point with Bader charges (14 atoms, 360 k-points, spin-polarised): 52 s on 16 vCPUs (AMD EPYC)."]}}